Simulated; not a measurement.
{"series": "2 H at the O vacancy of amorphous Al₂O₃ in a stack of amorphous Al₂O₃ on bixbyite In₂O₃(001), by its depth at interface 1, bixbyite In₂O₃(001) under amorphous Al₂O₃", "what_changes": "its depth, and with it the local bonds and strain, which differ from site to site", "about": "These values are gathered from the members' own records, and the series may have further members that aren't given here. A pair of members is compared in the methods that have both. The methods disagree on it if two put it in opposite orders, each by more than any stated margin, and it's otherwise too close to tell if one is within that margin. Signs are counted likewise. A percentage is null where the mean size is within the margin. Agreement between methods doesn't show that they're right.", "quantities": [{"quantity": "the binding energy against the free atoms or radicals, in eV, with the Fermi level at mid-gap in bixbyite In₂O₃", "methods_and_checks": ["Plane-wave PAW DFT, with waves that fade out about a cutoff of 510 eV and end at 561, the one k-point (¼, ¼, ¼) and 0.01 eV of Gaussian smearing. The meta-GGA r²SCAN and the screened hybrid HSE06 each relaxed all the atoms, at a fixed lattice. The learned potential PET-MAD proposed the forms. Each defect is in its lowest held charge, and a group such as OH is whole unless a note says otherwise. A layer's band edges are calculated apart, in the same functional on a k-mesh, and lined up by the potential at its inner atoms. They are the bulk material's, and lack a thin layer's confinement, though a monolayer's are those of the lone sheet. A crystal's have r²SCAN's shift from spin–orbit coupling, which nothing else has, and a glass's lie in the tails of its bands. Against 10 measured activation energies of H₂'s reaction with dangling bonds and of the H's loss, with zero-point terms, HSE06 was 0.35 eV off on average (16% of their size). That missed our marks, but beat predicting no change between like cases. The others' mean misses were: HISS 0.36 eV (17%), r²SCAN 0.39 eV (18%). At the Si and Ge of a channel, its barriers counted from H₂ in the gas were on average 0.33 eV too low (21%), and its energies to free an H atom 0.48 eV too high (18%). Some of the measured barriers count from H₂ dissolved in the oxide, which could move that first error by 0.1 eV (6%) either way. Those are all in Si, SiGe, SiC or SiO₂, and no other material's, passivant's or step's energy was checked. r²SCAN's anharmonic X–H stretches were on average 2.6% from 12 measured ones, some of them on free surfaces. That failed our check, as it did no better between like cases than predicting no change. Against 10 measured levels of dangling bonds at Si and SiC under SiO₂, HSE06 was 0.58 eV off on average (28% of the gap). That failed our check, as it did no better between like cases than predicting no change. On Si its +1/0 levels were on average 0.31 eV too low (28%), and its 0/−1 levels 0.13 eV too high (12%). On SiC those of a C adatom over a second-layer C, which may not be the measured centre, were 2.01 eV too high (62%). Against 46 measured levels of main-group defects in bulk crystals, placed in the middle of such stacks' channels, HSE06 gave a value for 43, and was 0.13 eV off on average (7% of the gap). That missed our marks, but beat predicting no change between like cases. Against 24 measured levels of transition metals placed likewise, HSE06 was 0.18 eV off on average (13% of the gap). That passed our check. Against 9 measured levels in insulators, which are less surely assigned, HSE06 gave a value for 7, and was 0.54 eV off on average (8% of the insulator's calculated gap), mostly too low. That missed our marks, but beat predicting no change between like cases. Against 36 measured valence offsets at insulators, HSE06 was 0.73 eV off on average (36% of their size), mostly too low. That missed our marks, but beat predicting no change between like cases. HSE06's isotropic hyperfine couplings were a median of 22% from 9 measured ones. That missed our marks, but beat predicting no change between like cases. On amorphous Al₂O₃ on bixbyite In₂O₃(001): The disorder of so small a cell leaves a built-in field of about 0.5 V/nm in the film, in HSE06, which shifts its levels with depth."], "members": [{"member": "at a depth of 0.1 Å (O118, which was bonded to two Al and two In)", "note": "At mid-gap HSE06 has the charge +2 when bare, and +4 with the passivant. Bare: In HSE06's charge +2 and +1 the atoms that have moved or rebonded reach nearly or right across the cell, so that form may need its own periodic images. In HSE06's charge +4 the passivant has left the vacancy's neighbours, and bonds only to O227 and O190. The stack's own O190 lies within 1.2 Å of the vacant site, so that charge's energies and levels aren't those of an open vacancy. In HSE06's charge +3 the passivant has left the vacancy's neighbours, and bonds only to O227 and O216. That charge's energies and levels are those of the open vacancy with the passivant beside it. In HSE06's charge +2 the passivant has left the vacancy's neighbours, and bonds only to O188 and O219. That charge's energies and levels are those of the open vacancy with the passivant beside it. Bare: In HSE06's charge +2, +1 and 0 the stack has rebonded well beyond the defect, and an atom over 5 Å away has moved by over 1 Å. Its energy and levels include that rearrangement. With the passivant: In r²SCAN charge +3 lies 0.58 eV lower, by its relaxation alone, once the defect has moved to a site nearby, which isn't counted here. With the passivant: In HSE06's charge +4 a neighbouring O has moved into the vacant site and left its own, which makes another defect. So a level between such a charge and another joins two different defects. With the passivant: In HSE06 these atoms have left their sites in the clean stack, by up to 1.7 Å: in charge +4, O191. The energies and levels of such a charge include that rearrangement. With the passivant: In HSE06's charge +4 and +3 the stack has rebonded well beyond the defect, and an atom over 5 Å away has moved by over 1 Å. Its energy and levels include that rearrangement."}, {"member": "at a depth of 1.2 Å (O193, which was bonded to two Al and one In)", "note": "At mid-gap HSE06 has the charge +2 when bare, and +4 with the passivant. In HSE06's charge +4 the passivant has left the vacancy's neighbours, and bonds only to O178 and O217. That charge's energies and levels are those of the open vacancy with the passivant beside it. With the passivant: In HSE06 these atoms have left their sites in the clean stack, by up to 1.6 Å: in charge +4, O178. The energies and levels of such a charge include that rearrangement.", "HSE06": 7.68, "HISS": 7.79, "r²SCAN": 7.1}, {"member": "at a depth of 1.9 Å (O203, which was bonded to three Al)", "note": "At mid-gap HSE06 has the charge +2 when bare, and +4 with the passivant. In HSE06's charge +4 the passivant has left the vacancy's neighbours, and bonds only to O184 and O206. That charge's energies and levels are those of the open vacancy with the passivant beside it. In HSE06's charge +3 the passivant has left the defect's own atoms, and bonds to O184. Bare: In HSE06 these atoms have left their sites in the clean stack, by up to 2.2 Å: in charge +2, Al164. The energies and levels of such a charge include that rearrangement. With the passivant: In HSE06 these atoms have left their sites in the clean stack, by up to 2.2 Å: in charge +4, +3 and +2, Al164. The energies and levels of such a charge include that rearrangement. With the passivant: In charge +4 the atoms ended in different forms in HSE06 and r²SCAN, so part of their difference is one of structure. With the passivant: In HSE06's charge +3 only one H is a proton on O184. The other is an unbonded atom that still lies in the vacancy, and has the largest share of the spin.", "HSE06": 7.23, "HISS": 7.53, "r²SCAN": 6.66}, {"member": "at a depth of 5.2 Å (O181, which was bonded to three Al)", "note": "At mid-gap HSE06 has the charge +2 when bare, and +4 with the passivant. In HSE06's charge +4 the passivant has left the vacancy's neighbours, and bonds only to O183 and O229. That charge's energies and levels are those of the open vacancy with the passivant beside it. Bare: In HSE06's charge +1 every held start rebonded, so that the defect left the site at which it was made, or spread into the glass. A level to a charge that stayed includes that rearrangement, which needn't be undone when the carrier returns. Bare: In r²SCAN charge +2 lies 4.05 eV lower, by its relaxation alone, once the defect has moved to a site nearby, which isn't counted here. With the passivant: In HSE06 these atoms have left their sites in the clean stack, by up to 1.6 Å: in charge +4, O175. The energies and levels of such a charge include that rearrangement. With the passivant: In HSE06's charge +4 the stack has rebonded well beyond the defect, and an atom over 5 Å away has moved by over 1 Å. Its energy and levels include that rearrangement. ", "HSE06": 7.78, "HISS": 7.98, "r²SCAN": 7.51}]}, {"quantity": "the energy that passivation takes up, in eV, with atoms exchanged with their elements and the Fermi level at mid-gap in bixbyite In₂O₃", "methods_and_checks": ["Plane-wave PAW DFT, with waves that fade out about a cutoff of 510 eV and end at 561, the one k-point (¼, ¼, ¼) and 0.01 eV of Gaussian smearing. The meta-GGA r²SCAN and the screened hybrid HSE06 each relaxed all the atoms, at a fixed lattice. The learned potential PET-MAD proposed the forms. Each defect is in its lowest held charge, and a group such as OH is whole unless a note says otherwise. A layer's band edges are calculated apart, in the same functional on a k-mesh, and lined up by the potential at its inner atoms. They are the bulk material's, and lack a thin layer's confinement, though a monolayer's are those of the lone sheet. A crystal's have r²SCAN's shift from spin–orbit coupling, which nothing else has, and a glass's lie in the tails of its bands. Against 10 measured activation energies of H₂'s reaction with dangling bonds and of the H's loss, with zero-point terms, HSE06 was 0.35 eV off on average (16% of their size). That missed our marks, but beat predicting no change between like cases. The others' mean misses were: HISS 0.36 eV (17%), r²SCAN 0.39 eV (18%). At the Si and Ge of a channel, its barriers counted from H₂ in the gas were on average 0.33 eV too low (21%), and its energies to free an H atom 0.48 eV too high (18%). Some of the measured barriers count from H₂ dissolved in the oxide, which could move that first error by 0.1 eV (6%) either way. Those are all in Si, SiGe, SiC or SiO₂, and no other material's, passivant's or step's energy was checked. r²SCAN's anharmonic X–H stretches were on average 2.6% from 12 measured ones, some of them on free surfaces. That failed our check, as it did no better between like cases than predicting no change. Against 10 measured levels of dangling bonds at Si and SiC under SiO₂, HSE06 was 0.58 eV off on average (28% of the gap). That failed our check, as it did no better between like cases than predicting no change. On Si its +1/0 levels were on average 0.31 eV too low (28%), and its 0/−1 levels 0.13 eV too high (12%). On SiC those of a C adatom over a second-layer C, which may not be the measured centre, were 2.01 eV too high (62%). Against 46 measured levels of main-group defects in bulk crystals, placed in the middle of such stacks' channels, HSE06 gave a value for 43, and was 0.13 eV off on average (7% of the gap). That missed our marks, but beat predicting no change between like cases. Against 24 measured levels of transition metals placed likewise, HSE06 was 0.18 eV off on average (13% of the gap). That passed our check. Against 9 measured levels in insulators, which are less surely assigned, HSE06 gave a value for 7, and was 0.54 eV off on average (8% of the insulator's calculated gap), mostly too low. That missed our marks, but beat predicting no change between like cases. Against 36 measured valence offsets at insulators, HSE06 was 0.73 eV off on average (36% of their size), mostly too low. That missed our marks, but beat predicting no change between like cases. HSE06's isotropic hyperfine couplings were a median of 22% from 9 measured ones. That missed our marks, but beat predicting no change between like cases. On amorphous Al₂O₃ on bixbyite In₂O₃(001): The disorder of so small a cell leaves a built-in field of about 0.5 V/nm in the film, in HSE06, which shifts its levels with depth."], "members": [{"member": "at a depth of 0.1 Å (O118, which was bonded to two Al and two In)", "note": "At mid-gap HSE06 has the charge +2 when bare, and +4 with the passivant. Bare: In HSE06's charge +2 and +1 the atoms that have moved or rebonded reach nearly or right across the cell, so that form may need its own periodic images. In HSE06's charge +4 the passivant has left the vacancy's neighbours, and bonds only to O227 and O190. The stack's own O190 lies within 1.2 Å of the vacant site, so that charge's energies and levels aren't those of an open vacancy. In HSE06's charge +3 the passivant has left the vacancy's neighbours, and bonds only to O227 and O216. That charge's energies and levels are those of the open vacancy with the passivant beside it. In HSE06's charge +2 the passivant has left the vacancy's neighbours, and bonds only to O188 and O219. That charge's energies and levels are those of the open vacancy with the passivant beside it. Bare: In HSE06's charge +2, +1 and 0 the stack has rebonded well beyond the defect, and an atom over 5 Å away has moved by over 1 Å. Its energy and levels include that rearrangement. With the passivant: In r²SCAN charge +3 lies 0.58 eV lower, by its relaxation alone, once the defect has moved to a site nearby, which isn't counted here. With the passivant: In HSE06's charge +4 a neighbouring O has moved into the vacant site and left its own, which makes another defect. So a level between such a charge and another joins two different defects. With the passivant: In HSE06 these atoms have left their sites in the clean stack, by up to 1.7 Å: in charge +4, O191. The energies and levels of such a charge include that rearrangement. With the passivant: In HSE06's charge +4 and +3 the stack has rebonded well beyond the defect, and an atom over 5 Å away has moved by over 1 Å. Its energy and levels include that rearrangement."}, {"member": "at a depth of 1.2 Å (O193, which was bonded to two Al and one In)", "note": "At mid-gap HSE06 has the charge +2 when bare, and +4 with the passivant. In HSE06's charge +4 the passivant has left the vacancy's neighbours, and bonds only to O178 and O217. That charge's energies and levels are those of the open vacancy with the passivant beside it. With the passivant: In HSE06 these atoms have left their sites in the clean stack, by up to 1.6 Å: in charge +4, O178. The energies and levels of such a charge include that rearrangement.", "HISS": -3.27, "r²SCAN": -2.43}, {"member": "at a depth of 1.9 Å (O203, which was bonded to three Al)", "note": "At mid-gap HSE06 has the charge +2 when bare, and +4 with the passivant. In HSE06's charge +4 the passivant has left the vacancy's neighbours, and bonds only to O184 and O206. That charge's energies and levels are those of the open vacancy with the passivant beside it. In HSE06's charge +3 the passivant has left the defect's own atoms, and bonds to O184. Bare: In HSE06 these atoms have left their sites in the clean stack, by up to 2.2 Å: in charge +2, Al164. The energies and levels of such a charge include that rearrangement. With the passivant: In HSE06 these atoms have left their sites in the clean stack, by up to 2.2 Å: in charge +4, +3 and +2, Al164. The energies and levels of such a charge include that rearrangement. With the passivant: In charge +4 the atoms ended in different forms in HSE06 and r²SCAN, so part of their difference is one of structure. With the passivant: In HSE06's charge +3 only one H is a proton on O184. The other is an unbonded atom that still lies in the vacancy, and has the largest share of the spin.", "HISS": -3.0}, {"member": "at a depth of 5.2 Å (O181, which was bonded to three Al)", "note": "At mid-gap HSE06 has the charge +2 when bare, and +4 with the passivant. In HSE06's charge +4 the passivant has left the vacancy's neighbours, and bonds only to O183 and O229. That charge's energies and levels are those of the open vacancy with the passivant beside it. Bare: In HSE06's charge +1 every held start rebonded, so that the defect left the site at which it was made, or spread into the glass. A level to a charge that stayed includes that rearrangement, which needn't be undone when the carrier returns. Bare: In r²SCAN charge +2 lies 4.05 eV lower, by its relaxation alone, once the defect has moved to a site nearby, which isn't counted here. With the passivant: In HSE06 these atoms have left their sites in the clean stack, by up to 1.6 Å: in charge +4, O175. The energies and levels of such a charge include that rearrangement. With the passivant: In HSE06's charge +4 the stack has rebonded well beyond the defect, and an atom over 5 Å away has moved by over 1 Å. Its energy and levels include that rearrangement. "}]}, {"quantity": "the level +4/+3 with the passivant, in eV over the valence edge of bixbyite In₂O₃", "methods_and_checks": ["Plane-wave PAW DFT, with waves that fade out about a cutoff of 510 eV and end at 561, the one k-point (¼, ¼, ¼) and 0.01 eV of Gaussian smearing. The meta-GGA r²SCAN and the screened hybrid HSE06 each relaxed all the atoms, at a fixed lattice. The learned potential PET-MAD proposed the forms. Each defect is in its lowest held charge, and a group such as OH is whole unless a note says otherwise. A layer's band edges are calculated apart, in the same functional on a k-mesh, and lined up by the potential at its inner atoms. They are the bulk material's, and lack a thin layer's confinement, though a monolayer's are those of the lone sheet. A crystal's have r²SCAN's shift from spin–orbit coupling, which nothing else has, and a glass's lie in the tails of its bands. Against 10 measured activation energies of H₂'s reaction with dangling bonds and of the H's loss, with zero-point terms, HSE06 was 0.35 eV off on average (16% of their size). That missed our marks, but beat predicting no change between like cases. The others' mean misses were: HISS 0.36 eV (17%), r²SCAN 0.39 eV (18%). At the Si and Ge of a channel, its barriers counted from H₂ in the gas were on average 0.33 eV too low (21%), and its energies to free an H atom 0.48 eV too high (18%). Some of the measured barriers count from H₂ dissolved in the oxide, which could move that first error by 0.1 eV (6%) either way. Those are all in Si, SiGe, SiC or SiO₂, and no other material's, passivant's or step's energy was checked. r²SCAN's anharmonic X–H stretches were on average 2.6% from 12 measured ones, some of them on free surfaces. That failed our check, as it did no better between like cases than predicting no change. Against 10 measured levels of dangling bonds at Si and SiC under SiO₂, HSE06 was 0.58 eV off on average (28% of the gap). That failed our check, as it did no better between like cases than predicting no change. On Si its +1/0 levels were on average 0.31 eV too low (28%), and its 0/−1 levels 0.13 eV too high (12%). On SiC those of a C adatom over a second-layer C, which may not be the measured centre, were 2.01 eV too high (62%). Against 46 measured levels of main-group defects in bulk crystals, placed in the middle of such stacks' channels, HSE06 gave a value for 43, and was 0.13 eV off on average (7% of the gap). That missed our marks, but beat predicting no change between like cases. Against 24 measured levels of transition metals placed likewise, HSE06 was 0.18 eV off on average (13% of the gap). That passed our check. Against 9 measured levels in insulators, which are less surely assigned, HSE06 gave a value for 7, and was 0.54 eV off on average (8% of the insulator's calculated gap), mostly too low. That missed our marks, but beat predicting no change between like cases. Against 36 measured valence offsets at insulators, HSE06 was 0.73 eV off on average (36% of their size), mostly too low. That missed our marks, but beat predicting no change between like cases. HSE06's isotropic hyperfine couplings were a median of 22% from 9 measured ones. That missed our marks, but beat predicting no change between like cases. On amorphous Al₂O₃ on bixbyite In₂O₃(001): The disorder of so small a cell leaves a built-in field of about 0.5 V/nm in the film, in HSE06, which shifts its levels with depth."], "members": [{"member": "at a depth of 0.1 Å (O118, which was bonded to two Al and two In)", "note": "In HSE06 these two charges are never the lowest together. In HSE06's charge +4 the passivant has left the vacancy's neighbours, and bonds only to O227 and O190. The stack's own O190 lies within 1.2 Å of the vacant site, so that charge's energies and levels aren't those of an open vacancy. In HSE06's charge +3 the passivant has left the vacancy's neighbours, and bonds only to O227 and O216. That charge's energies and levels are those of the open vacancy with the passivant beside it. In HSE06's charge +2 the passivant has left the vacancy's neighbours, and bonds only to O188 and O219. That charge's energies and levels are those of the open vacancy with the passivant beside it. Bare: In HSE06's charge +2, +1 and 0 the stack has rebonded well beyond the defect, and an atom over 5 Å away has moved by over 1 Å. Its energy and levels include that rearrangement. With the passivant: In r²SCAN charge +3 lies 0.58 eV lower, by its relaxation alone, once the defect has moved to a site nearby, which isn't counted here. With the passivant: In HSE06's charge +4 a neighbouring O has moved into the vacant site and left its own, which makes another defect. So a level between such a charge and another joins two different defects. With the passivant: In HSE06 these atoms have left their sites in the clean stack, by up to 1.7 Å: in charge +4, O191. The energies and levels of such a charge include that rearrangement. With the passivant: In HSE06's charge +4 and +3 the stack has rebonded well beyond the defect, and an atom over 5 Å away has moved by over 1 Å. Its energy and levels include that rearrangement."}, {"member": "at a depth of 1.9 Å (O203, which was bonded to three Al)", "note": "In HSE06 these two charges are never the lowest together. In HSE06's charge +4 the passivant has left the vacancy's neighbours, and bonds only to O184 and O206. That charge's energies and levels are those of the open vacancy with the passivant beside it. In HSE06's charge +3 the passivant has left the defect's own atoms, and bonds to O184. Bare: In HSE06 these atoms have left their sites in the clean stack, by up to 2.2 Å: in charge +2, Al164. The energies and levels of such a charge include that rearrangement. With the passivant: In HSE06 these atoms have left their sites in the clean stack, by up to 2.2 Å: in charge +4, +3 and +2, Al164. The energies and levels of such a charge include that rearrangement. With the passivant: In charge +4 the atoms ended in different forms in HSE06 and r²SCAN, so part of their difference is one of structure. With the passivant: In HSE06's charge +3 only one H is a proton on O184. The other is an unbonded atom that still lies in the vacancy, and has the largest share of the spin.", "r²SCAN": 3.04}]}, {"quantity": "the level +4/+2 with the passivant, in eV over the valence edge of bixbyite In₂O₃", "methods_and_checks": ["Plane-wave PAW DFT, with waves that fade out about a cutoff of 510 eV and end at 561, the one k-point (¼, ¼, ¼) and 0.01 eV of Gaussian smearing. The meta-GGA r²SCAN and the screened hybrid HSE06 each relaxed all the atoms, at a fixed lattice. The learned potential PET-MAD proposed the forms. Each defect is in its lowest held charge, and a group such as OH is whole unless a note says otherwise. A layer's band edges are calculated apart, in the same functional on a k-mesh, and lined up by the potential at its inner atoms. They are the bulk material's, and lack a thin layer's confinement, though a monolayer's are those of the lone sheet. A crystal's have r²SCAN's shift from spin–orbit coupling, which nothing else has, and a glass's lie in the tails of its bands. Against 10 measured activation energies of H₂'s reaction with dangling bonds and of the H's loss, with zero-point terms, HSE06 was 0.35 eV off on average (16% of their size). That missed our marks, but beat predicting no change between like cases. The others' mean misses were: HISS 0.36 eV (17%), r²SCAN 0.39 eV (18%). At the Si and Ge of a channel, its barriers counted from H₂ in the gas were on average 0.33 eV too low (21%), and its energies to free an H atom 0.48 eV too high (18%). Some of the measured barriers count from H₂ dissolved in the oxide, which could move that first error by 0.1 eV (6%) either way. Those are all in Si, SiGe, SiC or SiO₂, and no other material's, passivant's or step's energy was checked. r²SCAN's anharmonic X–H stretches were on average 2.6% from 12 measured ones, some of them on free surfaces. That failed our check, as it did no better between like cases than predicting no change. Against 10 measured levels of dangling bonds at Si and SiC under SiO₂, HSE06 was 0.58 eV off on average (28% of the gap). That failed our check, as it did no better between like cases than predicting no change. On Si its +1/0 levels were on average 0.31 eV too low (28%), and its 0/−1 levels 0.13 eV too high (12%). On SiC those of a C adatom over a second-layer C, which may not be the measured centre, were 2.01 eV too high (62%). Against 46 measured levels of main-group defects in bulk crystals, placed in the middle of such stacks' channels, HSE06 gave a value for 43, and was 0.13 eV off on average (7% of the gap). That missed our marks, but beat predicting no change between like cases. Against 24 measured levels of transition metals placed likewise, HSE06 was 0.18 eV off on average (13% of the gap). That passed our check. Against 9 measured levels in insulators, which are less surely assigned, HSE06 gave a value for 7, and was 0.54 eV off on average (8% of the insulator's calculated gap), mostly too low. That missed our marks, but beat predicting no change between like cases. Against 36 measured valence offsets at insulators, HSE06 was 0.73 eV off on average (36% of their size), mostly too low. That missed our marks, but beat predicting no change between like cases. HSE06's isotropic hyperfine couplings were a median of 22% from 9 measured ones. That missed our marks, but beat predicting no change between like cases. On amorphous Al₂O₃ on bixbyite In₂O₃(001): The disorder of so small a cell leaves a built-in field of about 0.5 V/nm in the film, in HSE06, which shifts its levels with depth."], "members": [{"member": "at a depth of 0.1 Å (O118, which was bonded to two Al and two In)", "note": "In HSE06's charge +4 the passivant has left the vacancy's neighbours, and bonds only to O227 and O190. The stack's own O190 lies within 1.2 Å of the vacant site, so that charge's energies and levels aren't those of an open vacancy. In HSE06's charge +3 the passivant has left the vacancy's neighbours, and bonds only to O227 and O216. That charge's energies and levels are those of the open vacancy with the passivant beside it. In HSE06's charge +2 the passivant has left the vacancy's neighbours, and bonds only to O188 and O219. That charge's energies and levels are those of the open vacancy with the passivant beside it. Bare: In HSE06's charge +2, +1 and 0 the stack has rebonded well beyond the defect, and an atom over 5 Å away has moved by over 1 Å. Its energy and levels include that rearrangement. With the passivant: In r²SCAN charge +3 lies 0.58 eV lower, by its relaxation alone, once the defect has moved to a site nearby, which isn't counted here. With the passivant: In HSE06's charge +4 a neighbouring O has moved into the vacant site and left its own, which makes another defect. So a level between such a charge and another joins two different defects. With the passivant: In HSE06 these atoms have left their sites in the clean stack, by up to 1.7 Å: in charge +4, O191. The energies and levels of such a charge include that rearrangement. With the passivant: In HSE06's charge +4 and +3 the stack has rebonded well beyond the defect, and an atom over 5 Å away has moved by over 1 Å. Its energy and levels include that rearrangement."}, {"member": "at a depth of 1.2 Å (O193, which was bonded to two Al and one In)", "note": "In HSE06's charge +4 the passivant has left the vacancy's neighbours, and bonds only to O178 and O217. That charge's energies and levels are those of the open vacancy with the passivant beside it. With the passivant: In HSE06 these atoms have left their sites in the clean stack, by up to 1.6 Å: in charge +4, O178. The energies and levels of such a charge include that rearrangement.", "HSE06": 2.91, "HISS": 3.48, "TASK": 1.85}, {"member": "at a depth of 1.9 Å (O203, which was bonded to three Al)", "note": "In HSE06's charge +4 the passivant has left the vacancy's neighbours, and bonds only to O184 and O206. That charge's energies and levels are those of the open vacancy with the passivant beside it. In HSE06's charge +3 the passivant has left the defect's own atoms, and bonds to O184. Bare: In HSE06 these atoms have left their sites in the clean stack, by up to 2.2 Å: in charge +2, Al164. The energies and levels of such a charge include that rearrangement. With the passivant: In HSE06 these atoms have left their sites in the clean stack, by up to 2.2 Å: in charge +4, +3 and +2, Al164. The energies and levels of such a charge include that rearrangement. With the passivant: In charge +4 the atoms ended in different forms in HSE06 and r²SCAN, so part of their difference is one of structure. With the passivant: In HSE06's charge +3 only one H is a proton on O184. The other is an unbonded atom that still lies in the vacancy, and has the largest share of the spin.", "r²SCAN": 1.77}, {"member": "at a depth of 5.2 Å (O181, which was bonded to three Al)", "note": "In HSE06's charge +4 the passivant has left the vacancy's neighbours, and bonds only to O183 and O229. That charge's energies and levels are those of the open vacancy with the passivant beside it. Bare: In HSE06's charge +1 every held start rebonded, so that the defect left the site at which it was made, or spread into the glass. A level to a charge that stayed includes that rearrangement, which needn't be undone when the carrier returns. Bare: In r²SCAN charge +2 lies 4.05 eV lower, by its relaxation alone, once the defect has moved to a site nearby, which isn't counted here. With the passivant: In HSE06 these atoms have left their sites in the clean stack, by up to 1.6 Å: in charge +4, O175. The energies and levels of such a charge include that rearrangement. With the passivant: In HSE06's charge +4 the stack has rebonded well beyond the defect, and an atom over 5 Å away has moved by over 1 Å. Its energy and levels include that rearrangement. "}]}, {"quantity": "the level +3/+2 with the passivant, in eV over the valence edge of bixbyite In₂O₃", "methods_and_checks": ["Plane-wave PAW DFT, with waves that fade out about a cutoff of 510 eV and end at 561, the one k-point (¼, ¼, ¼) and 0.01 eV of Gaussian smearing. The meta-GGA r²SCAN and the screened hybrid HSE06 each relaxed all the atoms, at a fixed lattice. The learned potential PET-MAD proposed the forms. Each defect is in its lowest held charge, and a group such as OH is whole unless a note says otherwise. A layer's band edges are calculated apart, in the same functional on a k-mesh, and lined up by the potential at its inner atoms. They are the bulk material's, and lack a thin layer's confinement, though a monolayer's are those of the lone sheet. A crystal's have r²SCAN's shift from spin–orbit coupling, which nothing else has, and a glass's lie in the tails of its bands. Against 10 measured activation energies of H₂'s reaction with dangling bonds and of the H's loss, with zero-point terms, HSE06 was 0.35 eV off on average (16% of their size). That missed our marks, but beat predicting no change between like cases. The others' mean misses were: HISS 0.36 eV (17%), r²SCAN 0.39 eV (18%). At the Si and Ge of a channel, its barriers counted from H₂ in the gas were on average 0.33 eV too low (21%), and its energies to free an H atom 0.48 eV too high (18%). Some of the measured barriers count from H₂ dissolved in the oxide, which could move that first error by 0.1 eV (6%) either way. Those are all in Si, SiGe, SiC or SiO₂, and no other material's, passivant's or step's energy was checked. r²SCAN's anharmonic X–H stretches were on average 2.6% from 12 measured ones, some of them on free surfaces. That failed our check, as it did no better between like cases than predicting no change. Against 10 measured levels of dangling bonds at Si and SiC under SiO₂, HSE06 was 0.58 eV off on average (28% of the gap). That failed our check, as it did no better between like cases than predicting no change. On Si its +1/0 levels were on average 0.31 eV too low (28%), and its 0/−1 levels 0.13 eV too high (12%). On SiC those of a C adatom over a second-layer C, which may not be the measured centre, were 2.01 eV too high (62%). Against 46 measured levels of main-group defects in bulk crystals, placed in the middle of such stacks' channels, HSE06 gave a value for 43, and was 0.13 eV off on average (7% of the gap). That missed our marks, but beat predicting no change between like cases. Against 24 measured levels of transition metals placed likewise, HSE06 was 0.18 eV off on average (13% of the gap). That passed our check. Against 9 measured levels in insulators, which are less surely assigned, HSE06 gave a value for 7, and was 0.54 eV off on average (8% of the insulator's calculated gap), mostly too low. That missed our marks, but beat predicting no change between like cases. Against 36 measured valence offsets at insulators, HSE06 was 0.73 eV off on average (36% of their size), mostly too low. That missed our marks, but beat predicting no change between like cases. HSE06's isotropic hyperfine couplings were a median of 22% from 9 measured ones. That missed our marks, but beat predicting no change between like cases. On amorphous Al₂O₃ on bixbyite In₂O₃(001): The disorder of so small a cell leaves a built-in field of about 0.5 V/nm in the film, in HSE06, which shifts its levels with depth."], "members": [{"member": "at a depth of 0.1 Å (O118, which was bonded to two Al and two In)", "note": "In HSE06 these two charges are never the lowest together. In HSE06's charge +4 the passivant has left the vacancy's neighbours, and bonds only to O227 and O190. The stack's own O190 lies within 1.2 Å of the vacant site, so that charge's energies and levels aren't those of an open vacancy. In HSE06's charge +3 the passivant has left the vacancy's neighbours, and bonds only to O227 and O216. That charge's energies and levels are those of the open vacancy with the passivant beside it. In HSE06's charge +2 the passivant has left the vacancy's neighbours, and bonds only to O188 and O219. That charge's energies and levels are those of the open vacancy with the passivant beside it. Bare: In HSE06's charge +2, +1 and 0 the stack has rebonded well beyond the defect, and an atom over 5 Å away has moved by over 1 Å. Its energy and levels include that rearrangement. With the passivant: In r²SCAN charge +3 lies 0.58 eV lower, by its relaxation alone, once the defect has moved to a site nearby, which isn't counted here. With the passivant: In HSE06's charge +4 a neighbouring O has moved into the vacant site and left its own, which makes another defect. So a level between such a charge and another joins two different defects. With the passivant: In HSE06 these atoms have left their sites in the clean stack, by up to 1.7 Å: in charge +4, O191. The energies and levels of such a charge include that rearrangement. With the passivant: In HSE06's charge +4 and +3 the stack has rebonded well beyond the defect, and an atom over 5 Å away has moved by over 1 Å. Its energy and levels include that rearrangement."}, {"member": "at a depth of 1.9 Å (O203, which was bonded to three Al)", "note": "In HSE06 these two charges are never the lowest together. In HSE06's charge +4 the passivant has left the vacancy's neighbours, and bonds only to O184 and O206. That charge's energies and levels are those of the open vacancy with the passivant beside it. In HSE06's charge +3 the passivant has left the defect's own atoms, and bonds to O184. Bare: In HSE06 these atoms have left their sites in the clean stack, by up to 2.2 Å: in charge +2, Al164. The energies and levels of such a charge include that rearrangement. With the passivant: In HSE06 these atoms have left their sites in the clean stack, by up to 2.2 Å: in charge +4, +3 and +2, Al164. The energies and levels of such a charge include that rearrangement. With the passivant: In charge +4 the atoms ended in different forms in HSE06 and r²SCAN, so part of their difference is one of structure. With the passivant: In HSE06's charge +3 only one H is a proton on O184. The other is an unbonded atom that still lies in the vacancy, and has the largest share of the spin.", "HSE06": 1.15, "r²SCAN": 0.5}]}, {"quantity": "the level +2/0 with the passivant, in eV over the valence edge of bixbyite In₂O₃", "methods_and_checks": ["Plane-wave PAW DFT, with waves that fade out about a cutoff of 510 eV and end at 561, the one k-point (¼, ¼, ¼) and 0.01 eV of Gaussian smearing. The meta-GGA r²SCAN and the screened hybrid HSE06 each relaxed all the atoms, at a fixed lattice. The learned potential PET-MAD proposed the forms. Each defect is in its lowest held charge, and a group such as OH is whole unless a note says otherwise. A layer's band edges are calculated apart, in the same functional on a k-mesh, and lined up by the potential at its inner atoms. They are the bulk material's, and lack a thin layer's confinement, though a monolayer's are those of the lone sheet. A crystal's have r²SCAN's shift from spin–orbit coupling, which nothing else has, and a glass's lie in the tails of its bands. Against 10 measured activation energies of H₂'s reaction with dangling bonds and of the H's loss, with zero-point terms, HSE06 was 0.35 eV off on average (16% of their size). That missed our marks, but beat predicting no change between like cases. The others' mean misses were: HISS 0.36 eV (17%), r²SCAN 0.39 eV (18%). At the Si and Ge of a channel, its barriers counted from H₂ in the gas were on average 0.33 eV too low (21%), and its energies to free an H atom 0.48 eV too high (18%). Some of the measured barriers count from H₂ dissolved in the oxide, which could move that first error by 0.1 eV (6%) either way. Those are all in Si, SiGe, SiC or SiO₂, and no other material's, passivant's or step's energy was checked. r²SCAN's anharmonic X–H stretches were on average 2.6% from 12 measured ones, some of them on free surfaces. That failed our check, as it did no better between like cases than predicting no change. Against 10 measured levels of dangling bonds at Si and SiC under SiO₂, HSE06 was 0.58 eV off on average (28% of the gap). That failed our check, as it did no better between like cases than predicting no change. On Si its +1/0 levels were on average 0.31 eV too low (28%), and its 0/−1 levels 0.13 eV too high (12%). On SiC those of a C adatom over a second-layer C, which may not be the measured centre, were 2.01 eV too high (62%). Against 46 measured levels of main-group defects in bulk crystals, placed in the middle of such stacks' channels, HSE06 gave a value for 43, and was 0.13 eV off on average (7% of the gap). That missed our marks, but beat predicting no change between like cases. Against 24 measured levels of transition metals placed likewise, HSE06 was 0.18 eV off on average (13% of the gap). That passed our check. Against 9 measured levels in insulators, which are less surely assigned, HSE06 gave a value for 7, and was 0.54 eV off on average (8% of the insulator's calculated gap), mostly too low. That missed our marks, but beat predicting no change between like cases. Against 36 measured valence offsets at insulators, HSE06 was 0.73 eV off on average (36% of their size), mostly too low. That missed our marks, but beat predicting no change between like cases. HSE06's isotropic hyperfine couplings were a median of 22% from 9 measured ones. That missed our marks, but beat predicting no change between like cases. On amorphous Al₂O₃ on bixbyite In₂O₃(001): The disorder of so small a cell leaves a built-in field of about 0.5 V/nm in the film, in HSE06, which shifts its levels with depth."], "members": [{"member": "at a depth of 0.1 Å (O118, which was bonded to two Al and two In)", "note": "In HSE06's charge +4 the passivant has left the vacancy's neighbours, and bonds only to O227 and O190. The stack's own O190 lies within 1.2 Å of the vacant site, so that charge's energies and levels aren't those of an open vacancy. In HSE06's charge +3 the passivant has left the vacancy's neighbours, and bonds only to O227 and O216. That charge's energies and levels are those of the open vacancy with the passivant beside it. In HSE06's charge +2 the passivant has left the vacancy's neighbours, and bonds only to O188 and O219. That charge's energies and levels are those of the open vacancy with the passivant beside it. Bare: In HSE06's charge +2, +1 and 0 the stack has rebonded well beyond the defect, and an atom over 5 Å away has moved by over 1 Å. Its energy and levels include that rearrangement. With the passivant: In r²SCAN charge +3 lies 0.58 eV lower, by its relaxation alone, once the defect has moved to a site nearby, which isn't counted here. With the passivant: In HSE06's charge +4 a neighbouring O has moved into the vacant site and left its own, which makes another defect. So a level between such a charge and another joins two different defects. With the passivant: In HSE06 these atoms have left their sites in the clean stack, by up to 1.7 Å: in charge +4, O191. The energies and levels of such a charge include that rearrangement. With the passivant: In HSE06's charge +4 and +3 the stack has rebonded well beyond the defect, and an atom over 5 Å away has moved by over 1 Å. Its energy and levels include that rearrangement.", "HSE06": 3.73, "HISS": 4.21, "TASK": 2.76, "r²SCAN": 2.82}, {"member": "at a depth of 5.2 Å (O181, which was bonded to three Al)", "note": "In HSE06's charge +4 the passivant has left the vacancy's neighbours, and bonds only to O183 and O229. That charge's energies and levels are those of the open vacancy with the passivant beside it. Bare: In HSE06's charge +1 every held start rebonded, so that the defect left the site at which it was made, or spread into the glass. A level to a charge that stayed includes that rearrangement, which needn't be undone when the carrier returns. Bare: In r²SCAN charge +2 lies 4.05 eV lower, by its relaxation alone, once the defect has moved to a site nearby, which isn't counted here. With the passivant: In HSE06 these atoms have left their sites in the clean stack, by up to 1.6 Å: in charge +4, O175. The energies and levels of such a charge include that rearrangement. With the passivant: In HSE06's charge +4 the stack has rebonded well beyond the defect, and an atom over 5 Å away has moved by over 1 Å. Its energy and levels include that rearrangement. ", "HSE06": 3.65, "HISS": 4.22, "r²SCAN": 2.8}]}]}